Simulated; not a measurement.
{"formula": "C12H19N5O2", "space_group": "P-1", "property": "electric field gradients and quadrupole couplings", "method": {"name": "r²SCAN+rVV10", "program": "dft", "known_error": "In our tests on 74 crystals, 83 quadrupole couplings of various elements lay typically 10% from the measured ones, and within 25% four times in five, though small ones can be far off."}, "notes": ["The gradients are for atoms at rest. Vzz is the tensor's principal value of largest size. A coupling is the size of eQVzz/h, for the isotope's tabulated quadrupole moment Q (Stone, IAEA, INDC(NDS)-0833, 2021). A site's number counts its element's sites in the structure's order.", "Our tests had no ²H, and no ¹⁴N in a molecule. Where water or a CH₃, NH₃ or NH₄ group turns, a measured coupling is an average, and can be far smaller.", "The remaining notes are on the crystal's structure and ground state.", "In a crystal of molecules, the gap in r²SCAN+rVV10 was typically 35 to 45% narrower than by G₀W₀ in our tests."], "caution": "Some of these results are doubtful; see the notes after them.", "values": {"sites": {"C1": {"Vzz_1e21_V_per_m2": 3.62, "asymmetry": 0.24}, "C2": {"Vzz_1e21_V_per_m2": 2.27, "asymmetry": 0.17}, "C3": {"Vzz_1e21_V_per_m2": -2.16, "asymmetry": 0.53}, "C4": {"Vzz_1e21_V_per_m2": -1.3, "asymmetry": 0.91}, "C5": {"Vzz_1e21_V_per_m2": 1.19, "asymmetry": 0.69}, "C6": {"Vzz_1e21_V_per_m2": 3.95, "asymmetry": 0.26}, "C7": {"Vzz_1e21_V_per_m2": 3.36, "asymmetry": 0.14}, "C8": {"Vzz_1e21_V_per_m2": 2.33, "asymmetry": 0.9}, "C9": {"Vzz_1e21_V_per_m2": 2.51, "asymmetry": 0.11}, "C10": {"Vzz_1e21_V_per_m2": 2.86, "asymmetry": 0.2}, "C11": {"Vzz_1e21_V_per_m2": 2.56, "asymmetry": 0.38}, "C12": {"Vzz_1e21_V_per_m2": 2.86, "asymmetry": 0.19}, "H1": {"Vzz_1e21_V_per_m2": 2.66, "asymmetry": 0.08, "isotope": "2H", "quadrupole_coupling_size_MHz": 0.184, "highest_NQR_line_MHz": 0.141}, "H2": {"Vzz_1e21_V_per_m2": 2.71, "asymmetry": 0.05, "isotope": "2H", "quadrupole_coupling_size_MHz": 0.188, "highest_NQR_line_MHz": 0.143}, "H3": {"Vzz_1e21_V_per_m2": 2.65, "asymmetry": 0.08, "isotope": "2H", "quadrupole_coupling_size_MHz": 0.183, "highest_NQR_line_MHz": 0.141}, "H4": {"Vzz_1e21_V_per_m2": 2.59, "asymmetry": 0.09, "isotope": "2H", "quadrupole_coupling_size_MHz": 0.179, "highest_NQR_line_MHz": 0.138}, "H5": {"Vzz_1e21_V_per_m2": 2.7, "asymmetry": 0.08, "isotope": "2H", "quadrupole_coupling_size_MHz": 0.187, "highest_NQR_line_MHz": 0.144}, "H6": {"Vzz_1e21_V_per_m2": 2.57, "asymmetry": 0.04, "isotope": "2H", "quadrupole_coupling_size_MHz": 0.177, "highest_NQR_line_MHz": 0.135}, "H7": {"Vzz_1e21_V_per_m2": 2.79, "asymmetry": 0.06, "isotope": "2H", "quadrupole_coupling_size_MHz": 0.193, "highest_NQR_line_MHz": 0.148}, "H8": {"Vzz_1e21_V_per_m2": 2.8, "asymmetry": 0.09, "isotope": "2H", "quadrupole_coupling_size_MHz": 0.194, "highest_NQR_line_MHz": 0.149}, "H9": {"Vzz_1e21_V_per_m2": 2.65, "asymmetry": 0.08, "isotope": "2H", "quadrupole_coupling_size_MHz": 0.183, "highest_NQR_line_MHz": 0.141}, "H10": {"Vzz_1e21_V_per_m2": 2.77, "asymmetry": 0.06, "isotope": "2H", "quadrupole_coupling_size_MHz": 0.191, "highest_NQR_line_MHz": 0.146}, "H11": {"Vzz_1e21_V_per_m2": 2.52, "asymmetry": 0.23, "isotope": "2H", "quadrupole_coupling_size_MHz": 0.174, "highest_NQR_line_MHz": 0.141}, "H12": {"Vzz_1e21_V_per_m2": 2.61, "asymmetry": 0.06, "isotope": "2H", "quadrupole_coupling_size_MHz": 0.18, "highest_NQR_line_MHz": 0.138}, "H13": {"Vzz_1e21_V_per_m2": 2.7, "asymmetry": 0.11, "isotope": "2H", "quadrupole_coupling_size_MHz": 0.187, "highest_NQR_line_MHz": 0.145}, "H14": {"Vzz_1e21_V_per_m2": 2.71, "asymmetry": 0.07, "isotope": "2H", "quadrupole_coupling_size_MHz": 0.187, "highest_NQR_line_MHz": 0.144}, "H15": {"Vzz_1e21_V_per_m2": 2.65, "asymmetry": 0.07, "isotope": "2H", "quadrupole_coupling_size_MHz": 0.183, "highest_NQR_line_MHz": 0.14}, "H16": {"Vzz_1e21_V_per_m2": 2.57, "asymmetry": 0.05, "isotope": "2H", "quadrupole_coupling_size_MHz": 0.178, "highest_NQR_line_MHz": 0.135}, "H17": {"Vzz_1e21_V_per_m2": 2.62, "asymmetry": 0.06, "isotope": "2H", "quadrupole_coupling_size_MHz": 0.181, "highest_NQR_line_MHz": 0.139}, "H18": {"Vzz_1e21_V_per_m2": 2.66, "asymmetry": 0.07, "isotope": "2H", "quadrupole_coupling_size_MHz": 0.184, "highest_NQR_line_MHz": 0.141}, "H19": {"Vzz_1e21_V_per_m2": 2.62, "asymmetry": 0.06, "isotope": "2H", "quadrupole_coupling_size_MHz": 0.181, "highest_NQR_line_MHz": 0.138}, "O1": {"Vzz_1e21_V_per_m2": -18.7, "asymmetry": 0.84, "isotope": "17O", "quadrupole_coupling_size_MHz": 11.6, "highest_NQR_line_MHz": 3.14}, "O2": {"Vzz_1e21_V_per_m2": -12.3, "asymmetry": 0.97, "isotope": "17O", "quadrupole_coupling_size_MHz": 7.63, "highest_NQR_line_MHz": 2.03}, "N1": {"Vzz_1e21_V_per_m2": -8.63, "asymmetry": 0.84, "Vzz_axis": "at 45° to its shortest bond (to C)", "isotope": "14N", "quadrupole_coupling_size_MHz": 4.26, "highest_NQR_line_MHz": 4.1}, "N2": {"Vzz_1e21_V_per_m2": -12.6, "asymmetry": 0.08, "Vzz_axis": "at 76° to its shortest bond (to C)", "isotope": "14N", "quadrupole_coupling_size_MHz": 6.23, "highest_NQR_line_MHz": 4.79}, "N3": {"Vzz_1e21_V_per_m2": -6.92, "asymmetry": 0.95, "Vzz_axis": "at 85° to the line to its nearest atom, an H", "isotope": "14N", "quadrupole_coupling_size_MHz": 3.42, "highest_NQR_line_MHz": 3.38}, "N4": {"Vzz_1e21_V_per_m2": -10.4, "asymmetry": 0.05, "Vzz_axis": "at 80° to its shortest bond (to C)", "isotope": "14N", "quadrupole_coupling_size_MHz": 5.13, "highest_NQR_line_MHz": 3.92}, "N5": {"Vzz_1e21_V_per_m2": -10.7, "asymmetry": 0.05, "Vzz_axis": "at 76° to its shortest bond (to C)", "isotope": "14N", "quadrupole_coupling_size_MHz": 5.28, "highest_NQR_line_MHz": 4.02}}}, "structure": {"cell": {"a": 7.691, "b": 9.332, "c": 9.577, "alpha": 102.98, "beta": 110.28, "gamma": 102.93}, "sites": [["C", "2i", 0.0313, 0.3401, 0.0426], ["C", "2i", 0.0527, 0.2001, 0.0927], ["C", "2i", 0.0912, 0.9927, 0.7225], ["C", "2i", 0.0946, 0.1074, 0.3126], ["C", "2i", 0.102, 0.1433, 0.7017], ["C", "2i", 0.2497, 0.5104, 0.2937], ["C", "2i", 0.2604, 0.7975, 0.7343], ["C", "2i", 0.2649, 0.0676, 0.3906], ["C", "2i", 0.2864, 0.3768, 0.3511], ["C", "2i", 0.2869, 0.4123, 0.7641], ["C", "2i", 0.4411, 0.2375, 0.8786], ["C", "2i", 0.4495, 0.0755, 0.8262], ["H", "2i", 0.0002, 0.315, 0.9178], ["H", "2i", 0.0875, 0.8952, 0.9695], ["H", "2i", 0.0903, 0.6283, 0.9392], ["H", "2i", 0.1272, 0.5397, 0.3128], ["H", "2i", 0.1539, 0.7333, 0.6126], ["H", "2i", 0.1619, 0.1602, 0.059], ["H", "2i", 0.1901, 0.4154, 0.6514], ["H", "2i", 0.2259, 0.7353, 0.8101], ["H", "2i", 0.2368, 0.4604, 0.8531], ["H", "2i", 0.3186, 0.4062, 0.4763], ["H", "2i", 0.3491, 0.8958, 0.469], ["H", "2i", 0.3802, 0.6142, 0.3551], ["H", "2i", 0.4062, 0.8026, 0.7409], ["H", "2i", 0.4373, 0.4836, 0.7975], ["H", "2i", 0.4158, 0.3571, 0.3372], ["H", "2i", 0.4198, 0.2607, 0.9886], ["H", "2i", 0.4214, 0.6775, 0.0997], ["H", "2i", 0.4398, 0.9433, 0.0776], ["H", "2i", 0.4924, 0.0613, 0.7275], ["O", "2i", 0.2065, 0.4701, 0.1292], ["O", "2i", 0.4399, 0.1498, 0.4335], ["N", "2i", 0.0531, 0.8188, 0.3631], ["N", "2i", 0.112, 0.2386, 0.2626], ["N", "2i", 0.2291, 0.9284, 0.4165], ["N", "2i", 0.2606, 0.9581, 0.7805], ["N", "2i", 0.2834, 0.2539, 0.7521]], "relaxed_in": "r²SCAN+rVV10", "starting_structure": "a measured one from the Crystallography Open Database"}, "ground_state": {"method": "r²SCAN+rVV10", "program": "dft", "energy_above_hull_meV_per_atom": 214, "magnetic_order": "none"}, "notes_on_the_results": {"notes": ["By Löwdin's projections, N2's p orbital along the axis of Vzz holds 1.70 electrons, and the two across it 1.14 each on average; N4's p orbital along the axis of Vzz holds 1.63 electrons, and the two across it 1.16 each on average; N5's p orbital along the axis of Vzz holds 1.65 electrons, and the two across it 1.15 each on average. These counts move charge from anions to cations, so they compare only between sites with like neighbours, and to about 0.03 electron. In our tests such counts followed large changes of a gradient, but not always those of about 10%.", "Where the asymmetry is near 1, Vzz's sign and axis say little.", "The remaining notes are on the crystal's structure and ground state.", "Its volume ends 7% smaller than in the measured structure from which it began. The calculation leaves out thermal and zero-point expansion."]}, "run_times": {"this_property": ["r²SCAN+rVV10 single point with electric field gradients (76 atoms, 80 k-points): 30 s on 16 vCPUs (AMD EPYC).", "r²SCAN+rVV10 single point (76 atoms, 80 k-points): 52 s on 16 vCPUs (AMD EPYC).", "Together these used 22 vCPU-minutes."]}}